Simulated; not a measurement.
{"formula": "NiCu2Ga8", "space_group": "C2/m", "property": "Bader charges", "method": {"name": "r²SCAN, with Bader's analysis of the density", "program": "our DFT code", "known_error": "In our tests on over 100 crystals, our DFT code's and VASP's mean charges of an element differed by 0.01 e in the median, and by about 0.3 e at most, in perchlorates, where our DFT code's match a calculation with all the electrons."}, "notes": ["Sites are numbered by element in the order of the structure's list, and are given only where an element's atoms differ by 0.05 e or more.", "A Bader charge is not an oxidation state: in a salt it's usually smaller, and in an alloy it also counts how the atoms share the space.", "Our own script averages the atoms' charges, and gives any maximum of the density on a bond between two like atoms of a non-metal or metalloid to those atoms.", "Electrons between the atoms, as in an electride, count as an atom's unless the density has a maximum there."], "values": {"mean_charges_e": {"Ni": -0.56, "Cu": -0.35, "Ga": 0.16}, "charges_of_unlike_sites_e": {"Ga1": 0.26, "Ga2": 0.05, "Ga3": 0.15, "Ga4": 0.18}, "mean_basin_volumes_Å3": {"Ni": 13.9, "Cu": 14.4, "Ga": 16.0}}, "structure": {"cell": {"a": 17.371, "b": 3.88, "c": 5.223, "beta": 104.21}, "sites": [["Ni", "2a", 0, 0, 0], ["Cu", "4i", 0.3275, 0, 0.3126], ["Ga", "4i", 0.1002, 0, 0.4079], ["Ga", "4i", 0.1404, 0, 0.951], ["Ga", "4i", 0.2781, 0, 0.7298], ["Ga", "4i", 0.4734, 0, 0.2447]], "relaxed_in": "r²SCAN", "starting_structure": "a calculated one from the Alexandria database"}, "ground_state": {"method": "r²SCAN", "program": "our DFT code", "energy_above_hull_meV_per_atom": 112, "magnetic_order": "none"}, "run_times": {"this_property": ["Our DFT code, r²SCAN single point with Bader charges (11 atoms, 630 k-points): 16 s on 16 vCPUs (AMD EPYC)."]}}